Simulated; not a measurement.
{"formula": "NiAu2GaO6", "space_group": "C2/c", "property": "Mössbauer parameters", "of": {"nucleus": "197Au"}, "method": {"name": "r²SCAN", "program": "dft", "known_error": "Those of linear gold(I) were 11 to 38% too small, and those of square-planar gold(III) up to 1.9 mm/s off, most of all where the measured one is near zero. These runs use the DFT code's usual PAW data, as the ground state did."}, "notes": ["The hyperfine field rests on the calculated magnetic order, leaves out its orbital and dipolar parts, which can be as large, and isn't given as a value. It has hardly been tested at this nucleus, and may be several times off.", "Spin–orbit coupling is left out, which can move the gradients at and beside Au. In our tests it moved some heavy elements' by next to nothing, and Bi's in Bi₂Se₃ by over half.", "The gradients are those of the magnetic state, whose order, uneven filling of the orbitals or slight distortion can give a site a gradient or an asymmetry that the structure's symmetry forbids.", "The remaining notes are on the crystal's structure and ground state.", "In our tests on oxides, the gap in r²SCAN with a U missed measured ones by 0.5 eV on average, and was about as often too wide as too narrow.", "r²SCAN+U can choose the wrong magnetic order, or give one to a crystal that really has none."], "caution": "The crystal's structure or ground state is in some doubt; see the notes after the results.", "structure": {"cell": {"a": 11.226, "b": 7.268, "c": 5.643, "beta": 102}, "sites": [["Ni", "4e", 0, 0.112, 0.25], ["Au", "8f", 0.2418, 0.3628, 0.2415], ["Ga", "4e", 0, 0.7031, 0.25], ["O", "8f", 0.0715, 0.2965, 0.0991], ["O", "8f", 0.0857, 0.0778, 0.6281], ["O", "8f", 0.169, 0.3843, 0.7152]], "relaxed_in": "r²SCAN+U (U = 2.4 eV on Ni)", "starting_structure": "a calculated one from the Alexandria database"}, "values": {"sites": {"Au": {"isomer_shift_mm_per_s": null, "quadrupole_splitting_mm_per_s": 1.27, "Vzz_1e21_V_per_m2": 11.0, "asymmetry": 0.76, "Vzz_axis": "at 66° to its shortest bond (to O)", "contact_hyperfine_field_T": null}}}, "ground_state": {"method": "r²SCAN+U", "program": "dft", "energy_above_hull_meV_per_atom": 113, "magnetic_order": "antiferromagnetic"}, "notes_on_the_results": {"notes": ["The parameters are for atoms at rest. Velocities are for the γ ray of 77.3 keV. They are calculated without the U, on the structure and in the magnetic order that r²SCAN+U gave. The splitting has the sign of eQVzz, for the ground level's tabulated quadrupole moment Q of +547 mb (Stone, IAEA, INDC(NDS)-0833, 2021).", "At Au the isomer shift comes out as +0.82 mm/s.", "At Au the calculation gives a contact hyperfine field of size 1.5 T.", "By Löwdin's projections in the DFT code, Au's d orbitals hold 9.00 electrons, and dxy + dx²−y² − (dxz + dyz)/2 − dz² is +0.18, with z along the axis of Vzz. These counts move charge from anions to cations, so they compare only between sites with like neighbours, and to about 0.03 electron. A positive imbalance makes Vzz more positive, but uneven p orbitals, which aren't counted, often outweigh it.", "The isomer shift is against a source in Pt, from the density at the nucleus by a straight line that is fitted to the measured shifts of 12 sites. It misses those by nearly a fifth of their range, so the shift isn't given as a value.", "The remaining notes are on the crystal's structure and ground state.", "The electrons with a U may settle in several states, and this is the lowest that a search found in this cell."]}, "run_times": {"this_property": ["r²SCAN single point with electric field gradients (40 atoms, 105 k-points, spin-polarised): 54 s on 16 vCPUs (Intel Xeon).", "r²SCAN single point, 3 runs (40 atoms, spin-polarised): from 41 s (24 k-points) to 2.1 min (105 k-points) on 16 vCPUs (AMD EPYC), summing to 4.7 min.", "Together these used 90 vCPU-minutes."]}}